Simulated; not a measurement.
{"formula": "BaLaCr2O8", "space_group": "C2", "property": "relaxed structure and formation energy", "method": {"name": "r²SCAN+U (U = 1 eV on Cr)", "program": "dft", "known_error": "On oxides and halides with a U in our tests, it missed measured formation enthalpies by 0.03 eV per atom and volumes by 1% on average. Its competing phases and elements may have used any of our builds. Put on one zero, their energies agreed within 0.13 meV per atom in nine of ten, but about one magnetic run in fifty ended in another state."}, "notes": ["A learned potential took the relaxation's first steps, and DFT finished it. No distortion of lower symmetry was looked for, except any that an order of spins or orbitals brings, so the crystal may be unstable against one.", "The hull is built from a list of measured and predicted phases of these elements, in the same method. Most of those were relaxed by a learned potential and then loosely by DFT, which in a few left the potential's cell as it was.", "The energies of the metals with a U, and of O₂, F₂ and Cl₂, each have a shift that is fitted to measured formation enthalpies.", "The states at the Fermi level are averaged over about 0.1 eV.", "A label such as O1 counts that element's sites, in the structure's order.", "The formation energy is relative to bcc Ba, double hcp La, Cr's fitted energy and O₂'s fitted energy.", "Our list of phases has no other structure of this formula, so none was compared.", "r²SCAN+U can choose the wrong magnetic order, or give one to a crystal that really has none."], "caution": "Some of these results are doubtful; see the notes after them.", "values": {"formation_energy_eV_per_atom": -2.533, "energy_above_hull_meV_per_atom": 116, "band_gap_eV": 0.0, "states_at_fermi_level_per_eV_per_atom": 0.52, "unenhanced_sommerfeld_coefficient_mJ_per_K2_per_mol_of_atoms": 1.22, "density_g_per_cm3": 3.83, "volume_Å3_per_atom": 18.34, "magnetic_order": "ferromagnetic", "kind_of_order_is_decided_in_this_method": false, "net_moment_μB_per_formula_unit": 1.0, "dimensions_of_bonding": 3, "is_polar": true, "nearest_neighbours_Å": {"Cr–O": 1.63, "La–O": 2.38, "Ba–O": 2.81}, "neighbours": {"Ba": "10 O (8 at 2.81 to 2.91 and 2 at 3.31 Å) [2 more O at 3.71 Å]", "La": "6 O (2 at 2.38, 2 at 2.39 and 2 at 2.42 Å) [LaO₆ octahedron, angles 76 to 110°]", "Cr": "4 O (1 at 1.63 and 3 at 1.68 Å) [CrO₄ tetrahedron]", "O1, O2 and O4": "1 Cr at 1.68 Å, 1 La at 2.38 to 2.42 Å and 1 Ba at 2.81 to 2.84 Å", "O3": "1 Cr at 1.63 Å and 2 Ba at 2.91 and 3.31 Å"}, "shortest_distances_of_other_pairs_Å": {"Ba–Cr": 3.54, "Ba–La": 3.92, "La–Cr": 3.93}, "lowest_mixture_of_other_formulas": [{"formula": "BaCrO4", "space_group": "Pnma", "share_of_atoms": 0.5, "formation_energy_eV_per_atom": -2.51, "structure_is_from": "the Materials Project"}, {"formula": "LaCrO4", "space_group": "P2_1/c", "share_of_atoms": 0.5, "formation_energy_eV_per_atom": -2.789, "structure_is_from": "the Materials Project"}], "energy_above_that_mixture_meV_per_atom": 116}, "structure": {"cell": {"a": 9.862, "b": 5.712, "c": 7.815, "beta": 90.13}, "sites": [["Ba", "2a", 0, 0, 0], ["La", "2b", 0, 0.0491, 0.5], ["Cr", "4c", 0.1664, 0.5384, 0.7839], ["O", "4c", 0.0858, 0.2903, 0.7301], ["O", "4c", 0.0858, 0.769, 0.6976], ["O", "4c", 0.1679, 0.581, 0.9896], ["O", "4c", 0.1735, 0.0283, 0.2881]], "relaxed_in": "r²SCAN+U (U = 1 eV on Cr)", "before_relaxation": {"source": "a calculated one from the Alexandria database", "space_group": "P-3m1", "cell": {"a": 5.778, "c": 7.888}, "sites": [["Ba", "1a", 0, 0, 0], ["La", "1b", 0, 0, 0.5], ["Cr", "2d", "1/3", "2/3", 0.2192], ["O", "2d", "1/3", "2/3", 0.0097], ["O", "6i", 0.1721, 0.8279, 0.2896]]}}, "notes_on_the_results": {"notes": ["The crystal's relaxation began in space group P-3m1 with 12 atoms in the primitive cell, and didn't keep that symmetry.", "Through its 10 O, Ba shares faces with 2 La, edges with 4 Cr, and corners with 4 Ba and 2 Cr. Through its 6 O, La shares faces with 2 Ba, and corners with 6 Cr. Through its 4 O, Cr shares edges with 2 Ba, and corners with 1 Ba and 3 La.", "The magnetic order is undecided, since the lowest states are too close to rank with confidence.", "Occupations of the d shells' natural orbitals, out of 1 for each spin, with U = 1 eV on Cr: Cr, majority 0.71, 0.44, 0.43 × 2, 0.41 and minority 0.41 × 2, 0.40, 0.37, 0.33.", "The electrons with a U may settle in several states, and this is the lowest that a search found in this cell.", "Its Fermi level lies about 0.2 eV above a gap of about 2.4 eV, with 1 electron between them for every 12 atoms.", "The crystal comes out as a metal with its U, which suits insulators: a U favours moments, and an order of charges or orbitals that would open a gap can be missed."]}, "run_times": {"relaxation_and_ground_state": ["The learned potential PET-OMat, first guess at the structure, which DFT may not use (12 atoms): 14 s on 4 vCPUs (AMD EPYC).", "r²SCAN+U single point, 2 runs (12 atoms, 48 k-points, spin-polarised): 25 to 26 s each on 4 vCPUs (Intel Xeon).", "r²SCAN+U search for the lowest filling of the orbitals, 3 runs (12 atoms, 18 k-points, spin-polarised, light settings): 27 s to 3.8 min each on 4 vCPUs (Intel Xeon), summing to 7.8 min.", "r²SCAN+U single point, 7 runs (12 atoms): from 22 s (24 k-points, spin-polarised, light settings) to 43 s (48 k-points, spin-polarised) on 4 vCPUs (Intel Xeon), summing to 3.8 min.", "r²SCAN+U single point, 23 runs (spin-polarised): from 9 s (12 atoms, 144 k-points, light settings) to 5.7 min (48 atoms, 144 k-points) on 16 vCPUs, summing to 19 min.", "r²SCAN+U relaxation, 3 runs (spin-polarised): from 30 s (12 atoms, 180 k-points, 5 steps) to 2.2 min (12 atoms, 240 k-points, 9 steps) on 16 vCPUs, summing to 3.6 min.", "r²SCAN+U single point with band energies, 2 runs (12 atoms, 576 k-points, spin-polarised): 30 s (bands at 16 k-points) and 63 s (bands at 297 k-points) on 16 vCPUs (AMD EPYC).", "Together these used 7.2 vCPU-hours."]}}